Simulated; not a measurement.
{"formula": "CuS", "space_group": "P6_3/mmc", "property": "relaxed structure and ground state", "method": {"name": "PBE0", "program": "dft", "in_general": "The crystal is relaxed with density functional theory in a plane-wave PAW code, using PBE0, a hybrid functional with a quarter of exact exchange, with spin. DFT starts from a learned potential's guess (PET-MAD or PET-OMat) where that lies near the starting structure, and from the starting structure too where the guess goes far. A few collinear magnetic orders are tried wherever a moment survives, and the relaxation keeps the starting symmetry unless such an order lowers it. All this is at 0 K, for perfectly ordered crystals, without zero-point energy, spin–orbit coupling, a Hubbard U or long-range dispersion forces. Here r²SCAN relaxes each crystal first and searches its magnetic orders. PBE0 then relaxes it again on a coarser k-mesh, and its energy is corrected to the usual mesh by the change that r²SCAN shows between the two. In HSE06, where we tested it, that leaves an error of about 2 meV per atom in an insulator, and up to 20 in a metal. Where both functionals give a crystal no moments and a gap of over 0.15 eV, and r²SCAN shows that the coarser mesh displaces its structure, that is corrected in the same way."}, "notes": ["PBE0 began from r²SCAN's result, and ran on a coarser k-mesh. Its energy is corrected to the usual mesh by the change that r²SCAN shows between the two, which in a metal leaves it uncertain by 5 to 20 meV per atom."], "structure": {"cell": {"a": 3.803, "c": 16.422}, "sites": [["Cu", "2c", "1/3", "2/3", 0.25], ["Cu", "4f", "1/3", "2/3", 0.6064], ["S", "2d", "1/3", "2/3", 0.75], ["S", "4e", 0, 0, 0.0627]], "relaxed_in": "PBE0", "starting_structure": "a measured one from the Crystallography Open Database", "before_relaxation": {"space_group": "P6_3/mmc", "cell": {"a": 3.796, "c": 16.382}, "sites": [["Cu", "2c", "1/3", "2/3", 0.25], ["Cu", "4f", "1/3", "2/3", 0.6072], ["S", "2d", "1/3", "2/3", 0.75], ["S", "4e", 0, 0, 0.0637]]}}, "values": {"volume_Å3_per_atom": 17.15, "density_g_per_cm3": 4.63, "formation_energy_eV_per_atom": -0.25, "band_gap_eV": 0.0, "magnetic_order": "none"}, "measured": ["Measured at an unlisted temperature: a = 3.796 Å and c = 16.382 Å (Ohmasa et al., Mineralogical Journal, 1977; COD 9009723). The relaxed volume is 0.6% larger. In the measured cell, the relaxed fractional coordinates put every atom within 0.02 Å of its measured place."], "notes_on_the_results": {"notes": ["Relaxed CuS: space group P6_3/mmc, 12 atoms in the primitive cell, 17.15 Å³ per atom, 4.63 g/cm³", "Neighbours: Cu1 has 3 S at 2.20 Å [CuS₃ trigonal plane]. Cu2 has 4 S (3 at 2.31 and 1 at 2.36 Å) [CuS₄ tetrahedron]. S1 has 5 Cu (3 at 2.20 and 2 at 2.36 Å). S2 has 1 S at 2.06 Å and 3 Cu at 2.31 Å. The shortest Cu–Cu distance is 3.22 Å.", "Formation energy: −0.250 eV per atom, from fcc Cu (space group Fm-3m) and orthorhombic S₈ (space group Fddd).", "Magnetism: no moments. No lower state with moments came from a search in r²SCAN, or from a start with high spins in PBE0.", "r²SCAN had relaxed the crystal to 16.77 Å³ per atom.", "Band gap (PBE0): none, so it is a metal."]}, "run_times": {"this_calculation": ["r²SCAN single point, 7 runs (12 atoms): from 4 s (98 k-points) to 29 s (72 k-points, spin-polarised) on 4 vCPUs (AMD EPYC), summing to 97 s.", "r²SCAN relaxation (12 atoms, 300 k-points, 5 steps): 13 s on 16 vCPUs (AMD EPYC).", "PBE0 single point, 4 runs (12 atoms, 98 k-points): from 89 s to 4.4 min (spin-polarised) on 16 vCPUs, summing to 9.6 min.", "PBEsol+U single point (12 atoms, 16 k-points, spin-polarised): 3 s on 4 vCPUs (AMD EPYC).", "PBE0 relaxation (12 atoms, 98 k-points, 5 steps): 2.8 min on 16 vCPUs (AMD EPYC).", "Together these used 3.5 vCPU-hours."]}}